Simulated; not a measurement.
{"formula": "La3S4", "space_group": "I-43d", "property": "phonon-limited electrical resistivity", "method": {"name": "Harmonic phonons and their coupling to the electrons by linear response in r²SCAN, without spin–orbit coupling, and then the Boltzmann equation, whose result our own script scales to the converged plasma energy", "program": "dft", "known_error": "In our tests it gave 0.35 to 1.6 times the measured resistivities of 37 compounds, and typically 0.85 times."}, "notes": ["The mesh of phonons stands for a supercell 15 Å wide. The electrons' smearing of 0.4 eV, with which the phonons were calculated, can hide a weak charge-density wave. For the sums over the Fermi surface, the phonons and their coupling were interpolated onto a much denser mesh.", "In our tests on 20 superconductors, λ in r²SCAN was typically 1.5 times the value inferred from experiment."], "caution": "Some of these results are doubtful; see the notes after them.", "structure": {"cell": {"a": 8.758}, "sites": [["La", "12a", 0.375, 0, 0.25], ["S", "16c", 0.0746, 0.0746, 0.0746]], "relaxed_in": "r²SCAN", "starting_structure": "a measured one from the Crystallography Open Database"}, "values": {"resistivity_300K_microohm_cm": 360, "resistivity_rise_300K_percent_per_K": 0.35, "resistivity_77K_microohm_cm": 67, "resistivity_of_8nm_wire_along_best_of_three_axes_300K_microohm_cm": 380, "current_weighted_mean_free_path_300K_nm": 0.82, "drude_lifetime_300K_fs": 3.1, "electronic_thermal_conductivity_by_wiedemann_franz_300K_W_per_m_K": 2.1, "plasma_energy_eV": 2.1, "root_mean_square_fermi_speed_1e6_m_per_s": 0.19, "states_of_both_spins_at_fermi_level_per_eV_per_atom": 1.14, "electron_phonon_coupling_lambda": 1.61, "transport_electron_phonon_coupling": 1.54, "phonon_energy_below_which_half_of_the_transport_coupling_lies_meV": 11, "phonon_energy_below_which_half_of_the_resistivity_at_77K_lies_meV": 9.6}, "measured": ["Measured: resistivity 350 μΩ cm (cubic, 300 K)."], "ground_state": {"method": "r²SCAN", "program": "dft", "energy_above_hull_meV_per_atom": 25, "magnetic_order": "none"}, "notes_on_the_results": {"notes": ["The density of states is averaged over much less than 0.1 eV, and a mean over that range differs from it.", "In μΩ cm, the resistivity is 1207 times the transport coupling, λ_tr, over the square of the plasma energy in eV, times 0.97 for how fully 300 K excites the phonons, and times 0.88 for the rest: the current favours the states that scatter least, and the bands change within kT of the Fermi level. The rise with temperature and the value at 77 K are by Ziman's formula, which at 77 K lay 10 to 80% above the full Boltzmann equation in our tests.", "The mean free path is so short that a real crystal's resistivity would begin to saturate, below the value given. The wire is a square one along an edge of the cubic cell, whose walls scatter every electron diffusely. Wires in other directions may differ: in our two tests on cubic metals, they gave up to 7% more in NiAl, and about twice as much in ReO₃.", "The mean free path isn't scaled to the converged plasma energy, and its convergence with the mesh for the Fermi surface wasn't checked. With an eighth of the points on the mesh for the Fermi surface, the resistivity comes out within 1%, and the wire's differs by 1%. The density of states on the mesh for the Fermi surface is 4% above the converged one, so λ is probably about as much too high. The figure that is given for the states at the Fermi level is the converged one, and not the mesh's. The phonons' own mesh wasn't refined.", "Its λ is over 1.3, and one so large is often overstated. In our test, three compounds with one got about two to four times the λ that measurements give. The resistivity rises with λ. The Fermi level lies on a narrow peak, where the density of states is 48% above its mean over about 0.2 eV either way. The smeared phonons don't feel that peak, and scattering would wash it out, so λ may be too high. Spin fluctuations are left out, and if they are strong here they would add to the resistivity."]}, "run_times": {"this_property": ["r²SCAN single point, 2 runs (14 atoms): 5 s (3×3×3 k-mesh) and 17 s (7×7×7 k-mesh) on 4 vCPUs (AMD EPYC).", "r²SCAN relaxation (14 atoms, 5×5×5 k-mesh, 2 steps): 5 s on 16 vCPUs (AMD EPYC).", "r²SCAN DFPT electron–phonon coupling with its ground state, Boltzmann resistivity and Eliashberg equations (14 atoms, 4×4×4 k-mesh, 2×2×2 q-mesh, 12×12×12 fine k- and q-mesh): 25 min on 16 vCPUs (AMD EPYC).", "Together these used 6.8 vCPU-hours."]}}